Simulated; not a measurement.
{"formula": "Sr8Rh3RuO16", "space_group": "I-4", "property": "band gap", "method": {"name": "HSE06, without phonons or spin–orbit coupling", "program": "dft", "known_error": "In our one test on a magnet of a 4d or 5d metal HSE06's gap was about 2 eV wider than the measured one, and in 44 magnetic insulators of 3d metals it missed by 0.7 eV on average."}, "notes": ["The least direct gap is taken within one spin.", "HSE06's band edges were sought on its k-mesh, at points where the ground state's bands lie at or near their edges, and where its own levels pointed to a narrower gap. So a place that symmetry doesn't fix is usually taken from those bands, and is only rough.", "Coordinates of k are in the reciprocal axes of the conventional cell.", "The remaining notes are on the crystal's structure and ground state.", "Without a U, r²SCAN can turn an insulating oxide or halide with moments into a metal.", "The ground state leaves out spin–orbit coupling, which is strong on Rh and Ru, and can change or remove the moments, and with them the order and any gap.", "r²SCAN can give a metal moments that are too large, or that the real one lacks, and can choose the wrong order."], "caution": "Some of these results are doubtful; see the notes after them.", "structure": {"cell": {"a": 5.458, "c": 25.783}, "sites": [["Sr", "4e", 0, 0, 0.1755], ["Sr", "4e", 0, 0, 0.3245], ["Sr", "4f", 0, 0.5, 0.074], ["Sr", "4f", 0, 0.5, 0.5734], ["Rh", "2a", 0, 0, 0], ["Rh", "2b", 0, 0, 0.5], ["Rh", "2c", 0, 0.5, 0.25], ["Ru", "2d", 0, 0.5, 0.75], ["O", "4e", 0, 0, 0.08], ["O", "4e", 0, 0, 0.42], ["O", "4f", 0, 0.5, 0.1693], ["O", "4f", 0, 0.5, 0.6714], ["O", "8g", 0.2037, 0.2124, 0.75], ["O", "8g", 0.2019, 0.2981, 0]], "relaxed_in": "r²SCAN", "starting_structure": "a calculated one from the Materials Project"}, "values": {"band_gap_eV": 0.82, "gap_type": "indirect", "valence_top_at": "zone-boundary point k = (0.5, 0.5, 0)", "conduction_bottom_at": "near k = (0.32, 0.2, 0.39)", "least_direct_gap_eV": 1.01, "least_direct_gap_at": "near k = (0.4, 0, 0)"}, "ground_state": {"method": "r²SCAN", "program": "dft", "energy_above_hull_meV_per_atom": 0, "band_gap_eV": 0.0, "magnetic_order": "ferromagnetic", "kind_of_order_is_decided_in_this_method": false}, "notes_on_the_results": {"notes": ["Both edges belong to the minority spin.", "HSE06's state is the lower of two that were found with the d or f orbitals filled differently, by 6 meV per atom.", "HSE06 can hold up moments and open a false gap in a compound of a 4d or 5d metal that is really a metal, as many ruthenates and molybdates are.", "The structure was relaxed as a metal's, since r²SCAN leaves it no gap.", "The remaining notes are on the crystal's structure and ground state.", "The magnetic order is undecided, since the lowest states are too close to rank with confidence."]}, "run_times": {"this_property": ["HSE06 single point with band energies, with its SCF unconverged (28 atoms, 75 k-points, bands at 10 k-points, spin-polarised): 2.4 min on 32 vCPUs (AMD EPYC).", "HSE06 single point with band energies (28 atoms, 75 k-points, bands at 10 k-points, spin-polarised): 14 min on 32 vCPUs (AMD EPYC).", "PBEsol+U single point, 7 runs (28 atoms, 9 k-points, spin-polarised): 26 to 53 s each on 4 vCPUs (AMD EPYC), summing to 5.1 min.", "PBEsol+U single point, 2 runs (28 atoms, 9 k-points, spin-polarised): 70 to 93 s each on 16 vCPUs.", "PBEsol+U search for the lowest filling of the orbitals (28 atoms, 9 k-points, spin-polarised, light settings): 9.0 min on 4 vCPUs (AMD EPYC).", "PBEsol+U single point (28 atoms, 9 k-points, spin-polarised): 16 s on 4 vCPUs (AMD EPYC).", "HSE06 single point with band energies (28 atoms, 75 k-points, bands at 10 k-points, spin-polarised): 7.3 min on 32 vCPUs (Intel Xeon).", "Together these used 14 vCPU-hours."]}}